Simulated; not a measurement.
{"formula": "CdZnSe2", "space_group": "P3m1", "property": "piezoelectric response", "method": {"name": "r²SCAN+rVV10, from the Berry phases and stresses of strained cells, the Born charges and the vibrations at Γ, at 0 K, with the response to a field in r²SCAN", "program": "dft", "known_error": "In our tests of r²SCAN on three crystals like wurtzite, d₃₃ was 2 to 20% from the measured one, and a soft crystal's coefficients, or those whose electrons' and atoms' parts largely cancel, can be much further off."}, "notes": ["The coefficients are the independent ones of one domain, in Voigt's notation, with x along a and y in the plane of a and b. e is for a held strain, and d for a free crystal.", "The remaining notes are on the crystal's structure and ground state.", "The gap in r²SCAN+rVV10 is typically 20 to 30% too narrow, by our tests."], "structure": {"cell": {"a": 4.13, "c": 6.857}, "sites": [["Cd", "1a", 0, 0, 0], ["Zn", "1b", "1/3", "2/3", 0.492], ["Se", "1a", 0, 0, 0.3836], ["Se", "1b", "1/3", "2/3", 0.8476]], "relaxed_in": "r²SCAN+rVV10", "starting_structure": "a calculated one from the Open Quantum Materials Database"}, "values": {"largest_longitudinal_e_C_per_m2": 0.26, "largest_longitudinal_d_pC_per_N": 6.9, "largest_shear_d_pC_per_N": 12.6, "size_of_hydrostatic_d_pC_per_N": 1.0, "largest_longitudinal_g_mV_m_per_N": 79.8, "largest_thickness_coupling_k2_percent": 1.0, "largest_shear_thickness_coupling_k2_percent": 2.7, "largest_clamped_film_e31f_C_per_m2": 0.29, "largest_harvesting_figure_GPa": 1.0, "e_C_per_m2": {"e15": -0.12, "e22": 0.19, "e31": -0.13, "e33": 0.15}, "d_pC_per_N": {"d15": -7.6, "d22": 5.0, "d31": -1.9, "d33": 2.8}, "elastic_constants_GPa": {"C11": 83.0, "C12": 46.4, "C13": 40.7, "C33": 110, "C44": 16.1, "C14": 0.3}}, "ground_state": {"method": "r²SCAN+rVV10", "program": "dft", "energy_above_hull_meV_per_atom": 29, "magnetic_order": "none"}, "notes_on_the_results": {"notes": ["The longitudinal e is largest in size along (x, y, z) = (0.00, −0.94, 0.35), at −0.26 C/m². Of that, +0.26 comes from the electrons with the atoms held, and −0.52 from the atoms' shifts, to which the vibration at 182 cm⁻¹ (59% Se and 34% Cd, by kinetic energy) gives −0.61.", "A plate's most nearly longitudinal thickness vibration has a coupling k² of up to 1.0%, with the plate's normal along (x, y, z) = (0.00, −0.93, 0.36). Along it, the static permittivity with the cell held is 9.5, and the stiffness against stretching is 81 GPa. A shear thickness vibration's k² is up to 2.7%, with the normal along a. Its motion is along (x, y, z) = (0.00, 0.98, 0.21), with an e of 0.21 C/m² in size and a stiffness at zero field of 18.3 GPa. The static permittivity along that normal is 9.5.", "In a film that its substrate holds in the plane, the transverse coefficient e₃₁,f, which is the charge on its faces for a stretch in the plane, is up to 0.29 C/m² in size, with the film's normal along (x, y, z) = (0.00, −0.99, 0.14). With that normal, e₃₁,f is +0.29 C/m² for a stretch along (x, y, z) = (1.00, 0.00, 0.00), against +0.20 for one across that. Of the +0.29, +0.08 comes from the electrons with the atoms held, and +0.21 from the atoms' shifts, to which the vibration at 182 cm⁻¹ (59% Se and 34% Cd, by kinetic energy) gives +0.71. The harvesting figure e₃₁,f²/ε is up to 1.0 GPa, with the normal along (x, y, z) = (0.00, −0.99, 0.14), where the film's relative permittivity is 9.6.", "In size, the largest longitudinal d is 6.9 pC/N, along (x, y, z) = (0.00, −0.94, 0.35). The largest voltage coefficient g of a plate with electrodes on its faces, which is d over the free crystal's permittivity, both along its normal, is 79.8 mV m/N, along (x, y, z) = (0.00, −0.94, 0.35). The largest shear coefficient of any cut is 12.6 pC/N in size, with the field along a, and the shear in a plane that contains the field. The hydrostatic coefficient, which is the polarisation that an equal pressure on all sides gives, is 1.0 pC/N in size. For a field along the polar axis, in whichever sense gives the larger result, the least of the three principal strain coefficients is −1.9 pC/N.", "The remaining notes are on the crystal's structure and ground state.", "Another structure of this formula, one built by analogy in space group I-42d, lies 25 meV per atom below the crystal."]}, "run_times": {"this_property": ["r²SCAN+rVV10 finite-difference Γ-point phonons with their ground state (4 atoms, 288 k-points): 17 s on 16 vCPUs (AMD EPYC).", "r²SCAN DFPT permittivity and Born charges with their ground state (4 atoms, 288 k-points, 1,125-point k-mesh for the density and further k-points of its own for the field's response): 1.7 min on 4 vCPUs (AMD EPYC).", "r²SCAN+rVV10 single point with Berry-phase polarisation, 5 runs (4 atoms, 320 k-points): 22 to 56 s each on 4 vCPUs (AMD EPYC), summing to 3.4 min.", "Together these used 25 vCPU-minutes."]}}